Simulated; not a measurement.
{"formula": "TiFe4Rh", "space_group": "F-43m", "property": "plasma frequency and Fermi velocity", "method": {"name": "r²SCAN", "program": "The DFT code and BoltzTraP2 26.3.1", "known_error": "In our tests on 28 metals, its plasma frequencies missed the measured ones by 13% in the median and were mostly too high, most of all in the magnets Fe and FeSn, at 1.7 and 2.6 times the measured."}, "notes": ["BoltzTraP2 interpolated the bands from 104 irreducible k-points. The sums over the Fermi surface are at 300 K, without spin–orbit coupling. The plasma frequency is Drude's, unscreened. All electrons are taken to have one mean free path λ, which isn't calculated. Correlations that make electrons heavier are left out.", "These are the figures of the magnetic order that is given, and can change much with that order.", "The remaining notes are on the crystal's structure and ground state.", "r²SCAN puts the magnetic metals Cr, Fe and Co too low in energy beside many of their compounds, so one that has been made can seem unstable, most of all where that element is among its competing phases.", "r²SCAN can give a metal moments that are too large, or that the real one lacks, and can choose the wrong order."], "caution": "The crystal's structure or ground state is in some doubt; see the notes after the results.", "structure": {"cell": {"a": 6.777}, "sites": [["Ti", "4a", 0, 0, 0], ["Fe", "16e", 0.6248, 0.6248, 0.6248], ["Rh", "4c", 0.25, 0.25, 0.25]], "relaxed_in": "r²SCAN", "starting_structure": "a calculated one from the Alexandria database"}, "values": {"plasma_frequency_eV": 3.2, "rms_fermi_velocity_1e5_m_per_s": 2.46, "resistivity_times_mean_free_path_1e-16_ohm_m2": 14.3, "spin_polarisation_of_current_percent": 31}, "ground_state": {"method": "r²SCAN", "program": "dft", "energy_above_hull_meV_per_atom": 113, "magnetic_order": "ferrimagnetic"}, "notes_on_the_results": {"notes": ["The mean plasma frequency is 2.58 eV for the majority spin and 1.88 eV for the minority spin, which add in squares. In these sums the two spins have 0.14 and 0.70 states per eV and atom, with root-mean-square velocities of 4.86 and 1.58 × 10⁵ m/s. With one relaxation time, the current's spin polarisation is 31%, in favour of the majority spin.", "The remaining notes are on the crystal's structure and ground state.", "The ground state leaves out spin–orbit coupling, which is strong on Rh, and can change or remove the moments, and with them the order and any gap."]}, "run_times": {"this_property": ["r²SCAN single point with band energies, 2 runs (6 atoms, 11×11×11 k-mesh, spin-polarised): 23 s (bands at 45 k-points) and 31 s (bands at 104 k-points) on 4 vCPUs (Intel Xeon).", "r²SCAN single point with band energies (6 atoms, 11×11×11 k-mesh, bands at 320 k-points, spin-polarised): 32 s on 16 vCPUs (Intel Xeon).", "BoltzTraP2, band interpolation and Boltzmann transport, 2 runs (6 atoms, 9 bands): 9 s (45 irreducible k-points) and 9 s (104 irreducible k-points) on 4 vCPUs (AMD EPYC).", "Together these used 13 vCPU-minutes."]}}